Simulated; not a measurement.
{"formula": "BaPdUO6", "space_group": "P-31c", "property": "orbital make-up of the electronic states", "method": {"name": "r²SCAN, with Löwdin's projections of the states", "program": "our DFT code", "known_error": "In our tests on 61 crystals, our DFT code and VASP agreed within 0.05 eV on a centre and 1 point on a share nine times in ten, but another choice of orbitals often changes a share by 10 to 60% of itself, and typically moves a centre by 0.1 eV, or by 0.3 for an early metal's d and 0.7 for a metal's p."}, "notes": ["Our DFT code projects the states on free atoms' orbitals, made orthogonal by Löwdin's method, and our own script averages over energy, so counts and shares are approximate.", "A shell's centre is the mean energy of the middle 80% of its filled states, over all its element's atoms, and its marks are the means around their 10% and 90% points. Its count includes its share of the bonds, so a formally empty shell has one too.", "What a shell has below the lowest energy that is counted, as in the 2s bands of N, O and F, is left out, so its count can be short.", "Energies are from the valence-band top, and states are counted down to −12 eV, or −17 for Ba 5p. A shell may have gaps between its marks, so its centre is a mean and needn't be a level. Weight in a distant band can pull a mark far out, and the centre too.", "In reality the 5f states of U are much changed by spin–orbit coupling and by correlation, which are left out, so their figures are only a rough guide.", "The shares of the highest filled and the lowest empty state are means over any states that are degenerate with them. Those within 0.3 eV can differ, since a flatter band nearby can outweigh that state.", "The rest of the states lies in shells that aren't named, such as most elements' outer s, or in no orbital, as between the atoms. Most metals' empty p shells aren't projected on, so their neighbours' counts and shares take in part of that weight.", "The empty d shell of Ba is projected on for the shares, and not for the counts.", "The d shells of Ba and U are wide enough to take in part of the neighbours' states, so their weight in the filled states can be too high.", "These states are calculated without spin–orbit coupling, which would split Ba 5p.", "The remaining notes are on the crystal's structure and ground state.", "Where empty 5f levels set the gap, that in r²SCAN can be far narrower than a hybrid functional's, and we haven't tested it against measurement.", "With spin–orbit coupling a gap in r²SCAN is usually too narrow, so it needn't be nearer the real one than the gap without."], "structure": {"cell": {"a": 5.396, "c": 11.733}, "sites": [["Ba", "2b", 0, 0, 0], ["Pd", "2c", "1/3", "2/3", 0.25], ["U", "2d", "2/3", "1/3", 0.25], ["O", "12i", 0.0101, 0.3739, 0.1538]], "relaxed_in": "r²SCAN", "starting_structure": "a calculated one from the Alexandria database"}, "values": {"filled_shells": {"Ba 5p": {"electrons_per_atom": 5.9, "centre_eV": -10.72, "lower_mark_eV": -10.8, "upper_mark_eV": -9.7}, "Pd 4d": {"electrons_per_atom": 7.8, "centre_eV": -3.94, "lower_mark_eV": -5.6, "upper_mark_eV": -0.7}, "U 6d": {"electrons_per_atom": 1.7, "centre_eV": -3.82, "lower_mark_eV": -5.5, "upper_mark_eV": -1.7}, "U 5f": {"electrons_per_atom": 2.5, "centre_eV": -2.17, "lower_mark_eV": -4.1, "upper_mark_eV": -0.8}, "O 2p": {"electrons_per_atom": 4.7, "centre_eV": -2.69, "lower_mark_eV": -5.1, "upper_mark_eV": -0.7}}, "shares_within_0.3_eV_of_the_valence_band_top_percent": {"O 2p": 67, "Pd 4d": 22, "U 5f": 4, "Ba 5d": 2, "the rest": 5}, "shares_within_0.3_eV_of_the_conduction_band_bottom_percent": {"U 5f": 55, "O 2p": 22, "Pd 4d": 19, "Ba 5d": 1, "U 6d": 1, "the rest": 3}, "shares_of_the_highest_filled_state_percent": {"O 2p": 70, "Pd 4d": 21, "U 5f": 3, "the rest": 6}, "shares_of_the_lowest_empty_state_percent": {"O 2p": 32, "U 5f": 31, "Pd 4d": 31, "Ba 5d": 1, "the rest": 5}}, "ground_state": {"method": "r²SCAN", "program": "our DFT code", "energy_above_hull_meV_per_atom": 65, "magnetic_order": "none"}, "notes_on_the_results": {"notes": ["The highest energy at which Ba 5p holds most of the states is −10.50 eV, and the next band begins 4.75 eV above that."]}, "run_times": {"this_property": ["Our DFT code, r²SCAN single point with density of states, 2 runs (18 atoms, 108 k-points, 720-point k-mesh for the density of states): 41 to 44 s each on 16 vCPUs (Intel Xeon).", "Of these, the runs added for the analysis of the shells (methods run: r²SCAN) used 11 vCPU-minutes.", "Of these, the runs added for the analysis of the band edges (methods run: r²SCAN) used 12 vCPU-minutes.", "A calculation may also rest on runs that weren't added for it."]}}